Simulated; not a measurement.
{"formula": "MgRu2Sb", "space_group": "Fm-3m", "property": "Bader charges", "method": {"name": "r²SCAN, with Bader's analysis of the density", "program": "our DFT code", "known_error": "In our tests on over 100 crystals, our DFT code's and VASP's mean charges of an element differed by 0.01 e in the median, and by about 0.3 e at most, in perchlorates, where our DFT code's match a calculation with all the electrons."}, "notes": ["A Bader charge is not an oxidation state: in a salt it's usually smaller, and in an alloy it also counts how the atoms share the space.", "Our own script averages the atoms' charges, and gives any maximum of the density on a bond between two like atoms of a non-metal or metalloid to those atoms.", "Electrons between the atoms, as in an electride, count as an atom's unless the density has a maximum there.", "The values leave out spin–orbit coupling."], "structure": {"cell": {"a": 6.251}, "sites": [["Mg", "4a", 0, 0, 0], ["Ru", "8c", 0.25, 0.25, 0.25], ["Sb", "4b", 0.5, 0.5, 0.5]], "relaxed_in": "r²SCAN", "starting_structure": "a calculated one from the Materials Project"}, "values": {"mean_charges_e": {"Mg": 1.61, "Ru": -0.93, "Sb": 0.24}, "mean_basin_volumes_Å3": {"Mg": 4.9, "Ru": 19.3, "Sb": 17.6}}, "ground_state": {"method": "r²SCAN", "program": "our DFT code", "energy_above_hull_meV_per_atom": 39, "magnetic_order": "none"}, "run_times": {"this_property": ["Our DFT code, r²SCAN single point with Bader charges (4 atoms, 15×15×15 k-mesh): 20 s on 4 vCPUs (Intel Xeon)."]}}